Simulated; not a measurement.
{"formula": "Mg10Si3O14(OH)4", "space_group": "Pnnm", "property": "effective masses", "method": {"name": "r²SCAN without spin–orbit coupling or phonons, as the bare bands' conductivity masses, averaged over each edge's carriers at 300 K", "program": "The DFT code and BoltzTraP2 26.3.1", "known_error": "We have no test on bands as narrow as its holes', whose masses depend strongly on the functional, and whose real carriers often hop as small polarons, while in our tests the electrons' masses of 12 semiconductors were 8% off HSE06's."}, "notes": ["A carrier's mass is the harmonic mean over directions.", "The distance to the next band is the least at one k-point, among the states within 0.1 eV of the edge.", "A density-of-states mass gives the effective density of states at 300 K, and can lie under the conductivity mass where a band isn't parabolic.", "The remaining notes are on the crystal's structure and ground state.", "The measured crystal that matches it was made under high pressure, and may be only metastable at normal pressure.", "The gap in r²SCAN is typically 20 to 30% too narrow, by our tests."], "structure": {"cell": {"a": 5.098, "b": 13.979, "c": 8.718}, "sites": [["Mg", "4e", 0, 0, 0.3417], ["Mg", "4f", 0, 0.5, 0.3215], ["Mg", "4g", 0.3315, 0.1737, 0], ["Mg", "8h", 0.1577, 0.8235, 0.176], ["H", "8h", 0.0782, 0.1915, 0.3977], ["Si", "2a", 0, 0, 0], ["Si", "4g", 0.0144, 0.3763, 0], ["O", "4g", 0.0075, 0.2586, 0], ["O", "4g", 0.293, 0.5857, 0], ["O", "4g", 0.3043, 0.921, 0], ["O", "8h", 0.0181, 0.2475, 0.3413], ["O", "8h", 0.1447, 0.0733, 0.1452], ["O", "8h", 0.1681, 0.4135, 0.1565]], "relaxed_in": "r²SCAN", "starting_structure": "a measured one from the Crystallography Open Database"}, "values": {"electron_mass_mₑ": 0.41, "electron_masses_by_direction_mₑ": {"along a": 0.4, "along c": 0.41, "along b": 0.42}, "electron_density_of_states_mass_mₑ": 0.41, "effective_density_of_conduction_states_at_300_K_per_cm3": 6.5e+18, "conduction_bottom_at": "Γ", "distance_to_the_next_conduction_band_eV": 0.81, "hole_mass_mₑ": 5.8, "hole_masses_by_direction_mₑ": {"along c": 4.8, "along b": 5.3, "along a": 8.2}, "hole_density_of_states_mass_mₑ": 4.2, "effective_density_of_valence_states_at_300_K_per_cm3": 2.2e+20, "valence_top_at": "Γ", "distance_to_the_next_valence_band_eV": 0.0}, "ground_state": {"method": "r²SCAN", "program": "dft", "energy_above_hull_meV_per_atom": 19, "magnetic_order": "none"}, "run_times": {"this_property": ["r²SCAN single point with band energies, 6 runs (70 atoms, 16 k-points): from 18 s (bands at 26 k-points) to 2.2 min (bands at 320 k-points) on 16 vCPUs, summing to 6.5 min.", "BoltzTraP2, band interpolation and Boltzmann transport (70 atoms, 20 bands, 226 irreducible k-points): 11 s on 4 vCPUs (AMD EPYC).", "Together these used 1.7 vCPU-hours."]}}